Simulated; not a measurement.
{"formula": "TbMn2Ge2", "space_group": "I4/mmm", "property": "Bader charges", "method": {"name": "r²SCAN, with Bader's analysis of the density", "program": "our DFT code", "known_error": "In our tests on ten compounds of lanthanides with 4f in the core, our DFT code's charge on the lanthanide was 0.03 to 0.08 e higher than VASP's, and no other element's differed by more."}, "notes": ["A Bader charge is not an oxidation state: in a salt it's usually smaller, and in an alloy it also counts how the atoms share the space.", "Our own script averages the atoms' charges, and gives any maximum of the density on a bond between two like atoms of a non-metal or metalloid to those atoms.", "Electrons between the atoms, as in an electride, count as an atom's unless the density has a maximum there.", "The remaining notes are on the crystal's structure and ground state.", "Tb is calculated as trivalent, with its 4f electrons held in the core, so their moment and levels are left out. Its PAW file is pslibrary's, regenerated with an added f projector that was set by agreement with VASP.", "r²SCAN can give a metal moments that are too large, or that the real one lacks, and can choose the wrong order.", "r²SCAN's large moments on Mn made several metals' volumes over 5% too large in our tests."], "caution": "The crystal's structure or ground state is in some doubt; see the notes after the results.", "values": {"mean_charges_e": {"Tb": 1.59, "Mn": 0.4, "Ge": -1.2}, "mean_basin_volumes_Å3": {"Tb": 17.8, "Mn": 14.1, "Ge": 22.3}}, "structure": {"cell": {"a": 4.081, "c": 10.872}, "sites": [["Tb", "2a", 0, 0, 0], ["Mn", "4d", 0, 0.5, 0.25], ["Ge", "4e", 0, 0, 0.3843]], "relaxed_in": "r²SCAN", "starting_structure": "a calculated one from the Materials Project"}, "ground_state": {"method": "r²SCAN", "program": "our DFT code", "energy_above_hull_meV_per_atom": 0, "magnetic_order_without_4f_moments": "antiferromagnetic"}, "notes_on_the_results": {"notes": ["The remaining notes are on the crystal's structure and ground state.", "In its magnetic order, a distortion shifts atoms by up to 0.03 Å, which is averaged out in the structure that is given."]}, "run_times": {"this_property": ["Our DFT code, r²SCAN single point with Bader charges (20 atoms, 288 k-points, spin-polarised): 50 s on 16 vCPUs (AMD EPYC)."]}}